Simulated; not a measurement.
{"formula": "RuO2", "space_group": "Pa-3", "property": "the elastic constants, and the bulk, shear and Young's moduli", "method": {"name": "small strains, starting from the crystal as relaxed in MS2", "program": "VASP 6.6.1", "run_in": "MS2", "as_run": ["VASP strained the relaxed crystal, in MS2."], "in_general": "The cell is strained slightly along each independent direction, its atoms are relaxed, and the elastic constants are read from the stresses, in the ground state's own method and magnetic order. The moduli are Hill's means for a dense polycrystal at 0 K. They say how a perfect crystal gives at first, and nothing of when it yields or breaks. Our DFT code, VASP or ABINIT gives the forces and stresses, and our own scripts fit the constants to them. Outside our DFT code they also relax the atoms, and they correct VASP's stress for its cutoff.", "caveats": ["The ground state's runs didn't search the filling of the open d or f shell, so a state of lower energy, perhaps with a gap, may have been missed."]}, "notes": ["VASP strained the relaxed crystal, in MS2."], "values": {"bulk_modulus_in_GPa": null, "shear_modulus_in_GPa": null, "Young's_modulus_in_GPa": null}, "structure": {"cell": {"a": 4.836}, "sites": [["Ru", "4a", 0, 0, 0], ["O", "8c", 0.352, 0.352, 0.352]], "relaxed_in": "MS2", "starting_structure": "a calculated one from the Materials Project"}, "notes_on_the_results": {"notes": ["Stiffness: no result. A strained cell's calculation didn't finish."]}, "run_times": {"this_calculation": ["The learned potential PET-OMat, finite-difference Hessian to precondition DFT's relaxation (12 atoms): 12 s on 4 vCPUs (Intel Xeon).", "VASP, MS2 relaxation in a fixed cell for the elastic constants, unfinished (12 atoms, 12×12×12 k-mesh, spin-polarised): 5.0 h on 32 vCPUs (AMD EPYC).", "Together these used 160 vCPU-hours."]}}